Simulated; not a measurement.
{"formula": "SrCaMgAs2", "space_group": "Cmc2_1", "property": "electronic permittivity and Born charges", "method": {"name": "HSE06 perturbation theory, with the ions held, on the structure from r²SCAN+rVV10", "program": "dft", "known_error": "In our tests of HSE06 on 19 crystals without moments, the electronic permittivity was typically 2% from the measured one, and at worst 35% too low."}, "notes": ["The indices and the reflectance, at normal incidence, hold well below the gap and above the vibrations, and the polarisability is by Clausius and Mossotti's relation. A single permittivity is a mean over directions, and the single index and the reflectance follow from the mean electronic permittivity. The principal indices are listed lowest first, and the birefringence is their spread.", "Tensors have x along a and y in the plane of a and b, and a Born tensor is that of the atom at its site's listed position, with a row for each direction of the field. An element's sites are numbered in the structure's order.", "The structure's stability wasn't tested in HSE06.", "The remaining notes are on the crystal's structure and ground state.", "The gap in r²SCAN+rVV10 is typically 20 to 30% too narrow, by our tests."], "caution": "Some of these results are doubtful; see the notes after them.", "values": {"electronic_permittivity": 7.59, "refractive_index": 2.76, "principal_refractive_indices": [2.749, 2.757, 2.76], "birefringence": 0.011, "reflectance_below_the_gap": 0.218, "electronic_polarisability_Å3_per_formula_unit": 21.6, "electronic_permittivity_tensor": [[7.62, 0, 0], [0, 7.56, 0], [0, 0, 7.6]], "born_charges_e": [{"site": "Sr", "mean": 2.44, "tensor": [[2.27, 0, 0], [0, 2.97, 0.23], [0, 0.3, 2.09]]}, {"site": "Ca", "mean": 2.02, "tensor": [[2.32, 0, 0], [0, 1.61, 0.19], [0, 0.16, 2.13]]}, {"site": "Mg", "mean": 1.64, "tensor": [[1.8, 0, 0], [0, 1.51, 0.13], [0, -0.06, 1.62]]}, {"site": "As1", "mean": -3.04, "tensor": [[-3.11, 0, 0], [0, -3.24, 0.12], [0, -0.02, -2.76]]}, {"site": "As2", "mean": -3.07, "tensor": [[-3.29, 0, 0], [0, -2.84, -0.33], [0, -0.17, -3.08]]}]}, "structure": {"cell": {"a": 4.376, "b": 16.999, "c": 7.066}, "sites": [["Sr", "4a", 0, 0.1994, 0], ["Ca", "4a", 0, 0.0282, 0.309], ["Mg", "4a", 0, 0.404, 0.1455], ["As", "4a", 0, 0.1695, 0.5476], ["As", "4a", 0, 0.4419, 0.519]], "relaxed_in": "r²SCAN+rVV10", "starting_structure": "a calculated one, made by putting other elements into a structure from the Materials Project or the Crystallography Open Database and relaxing it with the learned potential PET-OMat"}, "ground_state": {"method": "r²SCAN+rVV10", "program": "dft", "energy_above_hull_meV_per_atom": 0, "magnetic_order": "none"}, "notes_on_the_results": {"notes": ["Those differ slightly, which adds to the error of any difference between the runs, and can by itself fail a check.", "The field's k-mesh was a little too coarse. So HSE06's response is corrected by two thirds of the change that r²SCAN shows from that mesh to a converged one, since HSE06's electronic permittivity changed by about that share in our tests. Uncorrected, the mean electronic permittivity is 7.36.", "Where the gap without exact exchange is narrow or closed, as it is here, HSE06's electronic permittivity can be far off."]}, "run_times": {"this_property": ["HSE06 single point (10 atoms, 24 k-points): 19 s on 16 vCPUs (AMD EPYC).", "HSE06 DFPT permittivity and Born charges with their ground state (10 atoms, 24 k-points): 14 min on 16 vCPUs (AMD EPYC).", "r²SCAN DFPT permittivity and Born charges with their ground state (10 atoms, 24 k-points): 3.3 min on 4 vCPUs (AMD EPYC).", "r²SCAN DFPT permittivity and Born charges with their ground state (10 atoms, 60 k-points, 300-point k-mesh for the density and further k-points of its own for the field's response): 70 s on 16 vCPUs (AMD EPYC).", "Together these used 4.5 vCPU-hours."]}}